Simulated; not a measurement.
{"formula": "Cs2CuSb", "space_group": "Cmcm", "property": "Bader charges", "method": {"name": "r²SCAN+rVV10, with Bader's analysis of the density", "program": "our DFT code", "known_error": "In our tests on over 100 crystals, our DFT code's and VASP's mean charges of an element differed by 0.01 e in the median, and by about 0.3 e at most, in perchlorates, where our DFT code's match a calculation with all the electrons."}, "notes": ["A Bader charge is not an oxidation state: in a salt it's usually smaller, and in an alloy it also counts how the atoms share the space.", "Our own script averages the atoms' charges, and gives any maximum of the density on a bond between two like atoms of a non-metal or metalloid to those atoms.", "The values leave out spin–orbit coupling.", "The remaining notes are on the crystal's structure and ground state.", "The gap in r²SCAN+rVV10 is typically 20 to 30% too narrow, by our tests."], "values": {"mean_charges_e": {"Cs": 0.69, "Cu": -0.27, "Sb": -1.11}, "mean_basin_volumes_Å3": {"Cs": 40.5, "Cu": 26.1, "Sb": 49.1}}, "structure": {"cell": {"a": 11.65, "b": 7.783, "c": 6.886}, "sites": [["Cs", "8g", 0.1646, 0.3262, 0.25], ["Cu", "4a", 0, 0, 0], ["Sb", "4c", 0, 0.7696, 0.25]], "relaxed_in": "r²SCAN+rVV10", "starting_structure": "a calculated one, made by putting other elements into a structure from the Materials Project or the Crystallography Open Database and relaxing it with the learned potential PET-OMat"}, "ground_state": {"method": "r²SCAN+rVV10", "program": "our DFT code", "energy_above_hull_meV_per_atom": 44, "magnetic_order": "none"}, "run_times": {"this_property": ["Our DFT code, r²SCAN+rVV10 single point with Bader charges (8 atoms, 128 k-points): 28 s on 4 vCPUs (Intel Xeon)."]}}